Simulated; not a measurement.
{"formula": "Ba2NpSnS6", "space_group": "P2_1/c", "property": "Mössbauer parameters", "of": {"nucleus": "119Sn"}, "method": {"name": "r²SCAN+rVV10", "program": "dft", "known_error": "In our tests its isomer shifts missed 27 measured ones by 0.12 mm/s on average, and its splittings were typically a quarter off, and too large for tin(II)."}, "notes": ["The parameters are for atoms at rest. Velocities are for the γ ray of 23.87 keV. The splitting has the sign of eQVzz, for the excited level's tabulated quadrupole moment Q of −132 mb (Stone, IAEA, INDC(NDS)-0833, 2021).", "The hyperfine field rests on the calculated magnetic order, leaves out its orbital and dipolar parts, and isn't given as a value. At Sb in Pd₂MnSb it was 15% too large (Phys. Rev. C 13, OSTI 7362589).", "The isomer shift is against CaSnO₃ or SnO₂, from the density at the nucleus by a straight line that is fitted to the measured shifts of 27 sites. How well it ranks similar crystals hasn't been tested.", "Spin–orbit coupling is left out, which can move the gradients at and beside Np and Sn. In our tests it moved some heavy elements' by next to nothing, and Bi's in Bi₂Se₃ by over half.", "The gradients are those of the magnetic state, whose order, uneven filling of the orbitals or slight distortion can give a site a gradient or an asymmetry that the structure's symmetry forbids.", "Where the asymmetry is near 1, the signs and Vzz's axis say little.", "The remaining notes are on the crystal's structure and ground state.", "A partly filled 5f shell has several states in r²SCAN, and a calculation can end in one that is up to 0.1 eV per atom above the lowest, with another gap and another ranking of the magnetic orders.", "The ground state's moments on neptunium are the spins alone, without the orbital moments that spin–orbit coupling brings. The real moments on neptunium, and their order, may be quite different, or they may vanish.", "r²SCAN puts the filled 5f levels of neptunium too high and the empty ones too low, so the real gap may be much wider than r²SCAN's.", "r²SCAN+rVV10 can choose the wrong magnetic order, or give one to a crystal that really has none."], "values": {"sites": {"Sn": {"isomer_shift_mm_per_s": 1.1, "quadrupole_splitting_mm_per_s": -0.1, "Vzz_1e21_V_per_m2": 1.05, "asymmetry": 0.96, "Vzz_axis": "towards a neighbouring S", "contact_hyperfine_field_T": null}}}, "structure": {"cell": {"a": 7.101, "b": 7.247, "c": 12.361, "beta": 124.75}, "sites": [["Ba", "4e", 0.2664, 0.0584, 0.7517], ["Np", "2a", 0, 0, 0], ["Sn", "2d", 0.5, 0, 0.5], ["S", "4e", 0.179, 0.0074, 0.2552], ["S", "4e", 0.2485, 0.6992, 0.0394], ["S", "4e", 0.3402, 0.2093, 0.0386]], "relaxed_in": "r²SCAN+rVV10", "starting_structure": "a calculated one from the Alexandria database"}, "ground_state": {"method": "r²SCAN+rVV10", "program": "dft", "energy_above_hull_meV_per_atom": 37, "magnetic_order": "ferromagnetic"}, "notes_on_the_results": {"notes": ["At Sn the calculation gives a contact hyperfine field of +23.9 T, counted as positive along the crystal's net spin moment.", "By Löwdin's projections, Sn's valence shell holds 1.13 s and 1.96 p electrons, of which the p orbital along the axis of Vzz holds 0.65 electrons, and the two across it 0.65 each on average. These counts move charge from anions to cations, so they compare only between sites with like neighbours, and to about 0.03 electron. In our tests an imbalance of under 0.2 electron followed the gradient poorly. In a few test crystals an s electron was worth about +3.6 mm/s of shift, and a p electron −0.4."]}, "run_times": {"this_property": ["r²SCAN+rVV10 single point with electric field gradients (20 atoms, 96 k-points, spin-polarised): 9.7 min on 16 vCPUs (Intel Xeon).", "r²SCAN+rVV10 single point (20 atoms, 96 k-points, spin-polarised): 10 min on 16 vCPUs (Intel Xeon).", "Together these used 5.3 vCPU-hours."]}}